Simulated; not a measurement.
{"formula": "Ti", "space_group": "P6_3/mmc", "property": "the elastic constants, and the bulk, shear and Young's moduli", "method": {"name": "small strains, starting from the crystal as relaxed in rVV10", "program": "VASP 6.6.1", "run_in": "rVV10", "as_run": ["VASP strained the relaxed crystal, in rVV10."], "in_general": "The cell is strained slightly along each independent direction, its atoms are relaxed, and the elastic constants are read from the stresses, in the ground state's own method and magnetic order. The moduli are Hill's means for a dense polycrystal at 0 K. They say how a perfect crystal gives at first, and nothing of when it yields or breaks. Our DFT code, VASP or ABINIT gives the forces and stresses, and our own scripts fit the constants to them. Outside our DFT code they also relax the atoms, and they correct VASP's stress for its cutoff."}, "notes": ["VASP strained the relaxed crystal, in rVV10."], "structure": {"cell": {"a": 2.938, "c": 4.655}, "sites": [["Ti", "2c", "1/3", "2/3", 0.25]], "relaxed_in": "rVV10", "starting_structure": "a measured one from the Crystallography Open Database"}, "values": {"bulk_modulus_in_GPa": 115, "shear_modulus_in_GPa": 47, "Young's_modulus_in_GPa": 125}, "notes_on_the_results": {"notes": ["Elastic constants in GPa (atoms relaxed under strains of about 2%, x along a and y in the plane of a and b): C₁₁ = 180, C₁₂ = 85.7, C₁₃ = 78.5, C₃₃ = 193, C₄₄ = 43.2.", "A polycrystal, by Hill's mean: bulk modulus 115 GPa, shear modulus 47.2 GPa, Young's modulus 125 GPa, Poisson's ratio 0.32."]}, "run_times": {"this_calculation": ["The learned potential PET-OMat, finite-difference Hessian to precondition DFT's relaxation, 4 runs (2 atoms): 1 to 10 s each on 4 vCPUs (Intel Xeon), summing to 22 s.", "VASP, rVV10 relaxation in a fixed cell for the elastic constants, 4 runs (2 atoms, 14,112 k-points): from 45 s (1 step) to 16 min (3 steps) on 16 vCPUs, summing to 26 min.", "Together these used 6.9 vCPU-hours."]}}